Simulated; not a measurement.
{"formula": "Ca2Au7Ga2", "space_group": "C2/m", "property": "electric field gradients and quadrupole couplings", "method": {"name": "r²SCAN", "program": "dft", "known_error": "These runs use's own PAW data, which differ from the ground state's."}, "notes": ["The gradients are for atoms at rest. Vzz is the tensor's principal value of largest size. A coupling is the size of eQVzz/h, for the isotope's tabulated quadrupole moment Q (Stone, IAEA, INDC(NDS)-0833, 2021). A site's number counts its element's sites in the structure's order.", "Spin–orbit coupling is left out, which can move the gradients at and beside Au. In our tests it moved some heavy elements' by next to nothing, and Bi's in Bi₂Se₃ by over half."], "caution": "Some of these results are doubtful; see the notes after them.", "structure": {"cell": {"a": 10.272, "b": 9.157, "c": 5.378, "beta": 116.48}, "sites": [["Ca", "4g", 0, 0.2465, 0], ["Au", "2c", 0, 0, 0.5], ["Au", "4i", 0.2778, 0, 0.0085], ["Au", "8j", 0.1605, 0.2569, 0.6431], ["Ga", "4i", 0.2763, 0, 0.5152]], "relaxed_in": "r²SCAN", "starting_structure": "a calculated one from the Alexandria database"}, "values": {"sites": {"Ca": {"Vzz_1e21_V_per_m2": 3.31, "asymmetry": 0.29, "isotope": "43Ca", "quadrupole_coupling_size_MHz": 3.26, "highest_NQR_line_MHz": 0.694}, "Au1": {"Vzz_1e21_V_per_m2": 28.9, "asymmetry": 0.57, "Vzz_axis": "at 86° to its shortest bond (to Au)", "isotope": "197Au", "quadrupole_coupling_size_MHz": 382, "highest_NQR_line_MHz": 201}, "Au2": {"Vzz_1e21_V_per_m2": 20.7, "asymmetry": 0.02, "Vzz_axis": "at 74° to its shortest bond (to Ga)", "isotope": "197Au", "quadrupole_coupling_size_MHz": 274, "highest_NQR_line_MHz": 137}, "Au3": {"Vzz_1e21_V_per_m2": -16.8, "asymmetry": 0.55, "Vzz_axis": "towards a neighbouring Au", "isotope": "197Au", "quadrupole_coupling_size_MHz": 223, "highest_NQR_line_MHz": 117}, "Ga": {"Vzz_1e21_V_per_m2": 10.0, "asymmetry": 0.07, "isotope": "69Ga", "quadrupole_coupling_size_MHz": 41.3, "highest_NQR_line_MHz": 20.7}}}, "ground_state": {"method": "r²SCAN", "program": "dft", "energy_above_hull_meV_per_atom": 75, "magnetic_order": "none"}, "notes_on_the_results": {"notes": ["By Löwdin's projections in the DFT code, Au1's d orbitals hold 9.70 electrons, and dxy + dx²−y² − (dxz + dyz)/2 − dz² is −0.04, with z along the axis of Vzz; Au2's d orbitals hold 9.70 electrons, and dxy + dx²−y² − (dxz + dyz)/2 − dz² is −0.04, with z along the axis of Vzz; Au3's d orbitals hold 9.68 electrons, and dxy + dx²−y² − (dxz + dyz)/2 − dz² is +0.04, with z along the axis of Vzz. These counts move charge from anions to cations, so they compare only between sites with like neighbours, and to about 0.03 electron. A positive imbalance makes Vzz more positive, but uneven p orbitals, which aren't counted, often outweigh it.", "The gradient at Au1, Au2 and Au3 is less sure than the known error says. Those of linear gold(I) were 11 to 38% too small, and those of square-planar gold(III) up to 1.9 mm/s off, most of all where the measured one is near zero.", "At Ca and Ga, a coarser mesh of k-points may change the gradient by up to a quarter, or by 0.04 × 10²¹ V/m² where it is small."]}, "run_times": {"this_property": ["r²SCAN single point with electric field gradients (11 atoms, 936 k-points): 73 s on 16 vCPUs (Intel Xeon).", "r²SCAN single point with electric field gradients on a coarser k-mesh as a check (11 atoms, 441 k-points): 61 s on 4 vCPUs (Intel Xeon).", "r²SCAN single point (11 atoms, 441 k-points): 25 s on 16 vCPUs (AMD EPYC).", "Together these used 30 vCPU-minutes."]}}